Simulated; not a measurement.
{"formula": "SrBiMnFeO6", "space_group": "R3", "property": "effective masses", "method": {"name": "r²SCAN+U without spin–orbit coupling or phonons, as the bare bands' conductivity masses, averaged over each edge's carriers at 300 K", "program": "The DFT code and BoltzTraP2 26.3.1", "known_error": "We have no test on magnets, whose masses depend strongly on the functional and the U."}, "notes": ["A carrier's mass is the harmonic mean over directions.", "The distance to the next band is the least at one k-point, among the states within 0.1 eV of the edge.", "A density-of-states mass is that of one band with both spins which would hold as many carriers.", "Spin–orbit coupling on its heavy atoms can change the masses markedly.", "The moments are held in their order, which a real crystal may have lost at 300 K. Another order, even of nearly the same energy, can halve or double a heavy mass.", "These masses can depend strongly on the U, and with the same U two codes differed by a quarter in one of our tests. Real carriers in such a crystal may hop as small polarons, which are left out.", "Coordinates of k are in the reciprocal axes of the conventional cell.", "The remaining notes are on the crystal's structure and ground state.", "In our tests on oxides, the gap in r²SCAN with a U missed measured ones by 0.5 eV on average, and was about as often too wide as too narrow.", "r²SCAN+U can choose the wrong magnetic order, or give one to a crystal that really has none."], "structure": {"cell": {"a": 5.507, "c": 13.349}, "sites": [["Sr", "3a", 0, 0, 0], ["Bi", "3a", 0, 0, 0.4788], ["Mn", "3a", 0, 0, 0.2518], ["Fe", "3a", 0, 0, 0.7533], ["O", "9b", 0.0214, 0.554, 1.0109], ["O", "9b", 0.1139, 0.3425, 0.8399]], "relaxed_in": "r²SCAN+U (U = 1.7 eV on Mn and 2.5 eV on Fe)", "starting_structure": "a calculated one from the Materials Project"}, "values": {"electron_mass_mₑ": 0.81, "electron_masses_by_direction_mₑ": {"in the ab plane": 0.84, "along c": 0.75}, "electron_density_of_states_mass_mₑ": 1.0, "effective_density_of_conduction_states_at_300_K_per_cm3": 2.7e+19, "conduction_bottom_at": "zone-boundary point k = (0, 0.5, 1)", "distance_to_the_next_conduction_band_of_its_spin_eV": 1.42, "distance_to_the_conduction_bottom_of_the_other_spin_eV": 0.41, "hole_mass_mₑ": 1.4, "hole_masses_by_direction_mₑ": {"in the ab plane": 1.4, "along c": 1.5}, "hole_density_of_states_mass_mₑ": 3.1, "effective_density_of_valence_states_at_300_K_per_cm3": 1.4e+20, "valence_top_at": "zone-boundary point k = (0.5, 0, 0.5)", "distance_to_the_next_valence_band_of_its_spin_eV": 0.07, "distance_to_the_valence_top_of_the_other_spin_eV": 0.27}, "ground_state": {"method": "r²SCAN+U", "program": "dft", "energy_above_hull_meV_per_atom": 8, "magnetic_order": "ferromagnetic"}, "run_times": {"this_property": ["r²SCAN+U single point with band energies, 5 runs (10 atoms, 8×8×8 k-mesh, spin-polarised): from 18 s (bands at 74 k-points) to 37 s (bands at 320 k-points) on 16 vCPUs (AMD EPYC), summing to 2.4 min.", "BoltzTraP2, band interpolation and Boltzmann transport (10 atoms, 8 bands, 590 irreducible k-points): 11 s on 4 vCPUs (AMD EPYC).", "Together these used 39 vCPU-minutes."]}}